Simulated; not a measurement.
{"formula": "PtAlCrO6", "space_group": "P4_2nm", "property": "lattice thermal conductivity", "of": {"temperature_K": 600}, "method": {"name": "the phonons' Boltzmann equation with three-phonon, four-phonon and isotope scattering but none by electrons or spins, and wave-like tunnelling between branches, on forces from r²SCAN", "program": "The DFT code, phono3py 4.13 and FourPhonon 1.3, with our own scripts for the force constants", "known_error": "In our test of r²SCAN near 300 K on 44 crystals that are bonded in three dimensions, it lay typically 13% above single crystals' measured values and 50% above polycrystals', and one in ten was off by a factor of 2. None of those was a metal or a magnet, or held hydrogen."}, "notes": ["The conductivity is a mean over directions, for the perfect lattice as it is at 0 K, whether or not that survives to this temperature.", "The force constants were fitted to the forces in 78 randomly displaced supercells, without the long-range forces of Born charges, which need a gap.", "The forces are those of the ferromagnetic state that was calculated, at 0 K. Heat that the spins carry is left out, and so is their scattering of phonons. That scattering would lower the lattice's part, above all where the spins are disordered.", "In r²SCAN the crystal has no gap, or one of under 0.1 eV. Heat that electrons carry, which is most of a good metal's, is left out, and so is their scattering of phonons. In our test, InAs, InSb and black phosphorus, whose calculated gaps are under 0.1 eV, came within 13% of their measured conductivities. Cu, TiC and θ-TaN came within 15% of the lattice's part in published calculations that have that scattering, but W was 4 times as high. Al was about 2 to 3.5 times as high as published even without it. TiN, HfN, TaC and NbC, which were checked for their high values, were 4 to 9 times as high as published lattice parts.", "The strongest bonds set the cubic forces' share, which says little of a loosely held atom.", "The carriers' medians are weighted by the heat that each mode carries, and that of the free path needn't be the product of the other two. These medians follow whichever modes still carry the heat, so more scattering can raise them.", "Branches are counted from the lowest at each wavevector.", "The phonons' mesh has 405 wavevectors, and a listed mode's share of the heat is that of all its equivalent wavevectors together. The modes nearest Γ also stand for the longer waves that the mesh misses, so their shares, and those of the lowest frequencies, depend on the mesh.", "Tunnelling between branches is in the conductivity, and is left out of the shares of the heat and of the medians.", "The crystal is taken as perfectly ordered, and any mixing of its elements on one kind of site, as in a solid solution, would usually lower the conductivity, and greatly if their masses differ widely.", "The heat capacity and the diffusivity too are the vibrations' alone.", "The supercells' electrons are smeared by 0.2 eV, which weakens any anomaly that comes from the Fermi surface.", "Wavevectors q are in the reciprocal axes of the conventional cell.", "The values leave out spin–orbit coupling.", "The remaining notes are on the crystal's structure and ground state.", "Without a U, r²SCAN can turn an insulating oxide or halide with moments into a metal.", "r²SCAN can give a metal moments that are too large, or that the real one lacks, and can choose the wrong order."], "structure": {"cell": {"a": 4.428, "c": 8.872}, "sites": [["Pt", "2a", 0, 0, 0], ["Al", "2a", 0, 0, 0.3329], ["Cr", "2a", 0, 0, 0.6645], ["O", "4c", 0.1883, 0.1883, 0.499], ["O", "4c", 0.1996, 0.1996, 0.173], ["O", "4c", 0.1983, 0.1983, 0.8255]], "relaxed_in": "r²SCAN", "starting_structure": "a calculated one from the Alexandria database"}, "values": {"conductivity_W_per_m_K": 13, "conductivity_by_axis_W_per_m_K": {"a": 12, "b": 12, "c": 15}, "isotopically_pure_conductivity_W_per_m_K": 13, "conductivity_in_100_nm_grains_W_per_m_K": 7.8, "conductivity_by_axis_within_one_100_nm_grain_W_per_m_K": {"a": 7.5, "b": 7.5, "c": 8.4}, "frequency_below_which_heat_is_carried_in_100_nm_grains_cm-1": {"50%": 108, "90%": 272}, "percent_of_heat_by_the_lowest_three_branches_in_100_nm_grains": 70, "lattice_thermal_diffusivity_mm2_per_s": 3.3, "isochoric_heat_capacity_MJ_per_m3_K": 3.86, "heat_carriers": {"median_free_path_nm": 48, "median_speed_km_per_s": 4.0, "median_lifetime_ps": 11, "percent_of_heat_capacity_that_carries_half_the_heat": 0.77}, "frequency_below_which_heat_is_carried_cm-1": {"50%": 86, "90%": 173}, "percent_of_heat_by_frequency_cm-1": {"0 to 50": 19, "50 to 100": 40, "100 to 150": 27, "150 to 200": 5, "200 to 250": 2, "250 to 300": 2, "over 300": 5}, "percent_of_heat_by_branch": {"1": 38, "2": 19, "3": 24, "4": 3, "5": 6, "6": 2, "7 to 54": 9}, "modes_that_carry_the_most_heat": [{"branch": 3, "at": "q = (0, 0, 1/5)", "equivalent_wavevectors": 2, "frequency_cm-1": 63, "speed_km_per_s": 8.2, "lifetime_ps": 53, "percent_of_heat": 5.6}, {"branch": 3, "at": "q = (1/9, 0, 1/5)", "equivalent_wavevectors": 8, "frequency_cm-1": 85, "speed_km_per_s": 7.3, "lifetime_ps": 16, "percent_of_heat": 5.0}, {"branch": 1, "at": "q = (1/9, 0, 0)", "equivalent_wavevectors": 4, "frequency_cm-1": 36, "speed_km_per_s": 4.3, "lifetime_ps": 61, "percent_of_heat": 4.2}, {"branch": 3, "at": "q = (1/9, 0, 0)", "equivalent_wavevectors": 4, "frequency_cm-1": 56, "speed_km_per_s": 6.5, "lifetime_ps": 25, "percent_of_heat": 4.0}, {"branch": 1, "at": "q = (1/9, 0, 1/5)", "equivalent_wavevectors": 8, "frequency_cm-1": 46, "speed_km_per_s": 4.0, "lifetime_ps": 34, "percent_of_heat": 3.3}, {"branch": 1, "at": "q = (1/9, 1/9, 1/5)", "equivalent_wavevectors": 8, "frequency_cm-1": 45, "speed_km_per_s": 3.8, "lifetime_ps": 42, "percent_of_heat": 3.3}, {"branch": 1, "at": "q = (2/9, 1/9, 1/5)", "equivalent_wavevectors": 16, "frequency_cm-1": 71, "speed_km_per_s": 4.5, "lifetime_ps": 14, "percent_of_heat": 2.6}, {"branch": 1, "at": "q = (1/9, 1/9, 0)", "equivalent_wavevectors": 4, "frequency_cm-1": 30, "speed_km_per_s": 2.8, "lifetime_ps": 96, "percent_of_heat": 2.3}], "heat_capacity_weighted_anharmonic_linewidth_percent_of_frequency": 1.7, "cubic_forces_at_classical_thermal_displacements_percent_of_harmonic": 16, "four_phonon_percent_of_heat_carrying_phonons_scattering": 4, "tunnelling_percent_of_conductivity": 3}, "ground_state": {"method": "r²SCAN", "program": "dft", "energy_above_hull_meV_per_atom": 21, "magnetic_order": "ferromagnetic"}, "notes_on_the_results": {"notes": ["The conductivity would be 4% higher without four-phonon scattering, and unchanged in the relaxation-time approximation.", "Our own correction for the longest sound waves, which phono3py's mesh samples poorly, gives 15% of the conductivity.", "The grains' walls are taken to scatter every phonon. The conductivity in grains includes 0.44 W/(m K) of tunnelling, which was calculated again with the walls' scattering added to the modes' widths. The values by axis within one grain include tunnelling.", "Tunnelling isn't calculated again for the mean values without four-phonon scattering and with one isotope of each element, but is held at 0.44 W/(m K).", "By the fitted force constants, the lowest optical mode at Γ is 141 cm⁻¹, moving the atoms mostly perpendicular to c, with 78% of its kinetic energy on Pt and 12% on O; and the lowest mode of the waves that double the cell, at Z, is 77 cm⁻¹, moving the atoms mostly perpendicular to c, with 54% of its kinetic energy on Pt, 25% on O and 14% on Cr. A mode can be low because its atoms are heavy, so these shares needn't show which atom is held most loosely.", "A separate calculation of its harmonic spectrum, by frozen waves, found no imaginary mode at its own wavevectors."]}, "run_times": {"this_property": ["Drawing of randomly displaced supercells: 2 s on 4 vCPUs (AMD EPYC).", "r²SCAN single point, 82 runs (spin-polarised): from 34 s (54 atoms, 36 k-points) to 3.5 min (90 atoms, 4×4×4 k-mesh) on 16 vCPUs, summing to 1.7 h.", "phono3py and FourPhonon, phonon Boltzmann transport with three-phonon scattering and randomly sampled four-phonon processes, after a fit of force constants to given forces (18 atoms, 405 three-phonon q-points): 3.0 min on 16 vCPUs (AMD EPYC).", "Together these used 29 vCPU-hours."]}}